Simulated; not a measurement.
{"formula": "SrAu2As4", "space_group": "Fddd", "property": "orbital make-up of the electronic states", "method": {"name": "r²SCAN+rVV10, with Löwdin's projections of the states", "program": "our DFT code", "known_error": "In our tests on 61 crystals, our DFT code and VASP agreed within 0.05 eV on a centre and 1 point on a share nine times in ten, but another choice of orbitals often changes a share by 10 to 60% of itself, and typically moves a centre by 0.1 eV, or by 0.3 for an early metal's d and 0.7 for a metal's p."}, "notes": ["Our DFT code projects the states on free atoms' orbitals, made orthogonal by Löwdin's method, and our own script averages over energy, so counts and shares are approximate.", "A shell's centre is the mean energy of the middle 80% of its filled states, over all its element's atoms, and its marks are the means around their 10% and 90% points. Its count includes its share of the bonds, so a formally empty shell has one too.", "Energies are from the Fermi level, and states are counted down to −12 eV, or −17 for As 4s and As 4p. A shell may have gaps between its marks, so its centre is a mean and needn't be a level. Weight in a distant band can pull a mark far out, and the centre too.", "Densities of states are of both spins, and are converged to about 5%, except beside narrow peaks and in dips. Those at the Fermi level are averaged over about 0.1 eV, so beside a steep edge they take in its tail.", "The rest of the states lies in shells that aren't named, such as most elements' outer s, or in no orbital, as between the atoms. Most metals' empty p shells aren't projected on, so their neighbours' counts and shares take in part of that weight.", "The empty d shell of Sr is projected on for the shares, and not for the counts.", "The d shell of Sr is wide enough to take in part of the neighbours' states, so its weight at the Fermi level can be too high.", "These states are calculated without spin–orbit coupling, which would split Au 5d."], "caution": "The crystal's structure or ground state is in some doubt; see the notes after the results.", "values": {"filled_shells": {"Au 5d": {"electrons_per_atom": 9.7, "centre_eV": -4.6, "lower_mark_eV": -5.7, "upper_mark_eV": -3.5}, "As 4s": {"electrons_per_atom": 1.7, "centre_eV": -11.01, "lower_mark_eV": -13.9, "upper_mark_eV": -4.7}, "As 4p": {"electrons_per_atom": 3.6, "centre_eV": -3.54, "lower_mark_eV": -7.9, "upper_mark_eV": -1.2}}, "states_at_the_fermi_level_per_eV_per_atom": 0.025, "mean_states_per_eV_per_atom_in_ranges_from_the_fermi_level": {"−1.5 to 0 eV": 0.26, "−0.3 to 0 eV": 0.065, "0 to 0.3 eV": 0.012, "0 to 1.5 eV": 0.31}, "shares_at_the_fermi_level_percent": {"As 4p": 84, "Sr 4d": 4, "As 4s": 3, "Au 5d": 2, "the rest": 7}, "states_at_the_fermi_level_per_eV_per_atom_of_its_element": {"Sr 4d": 0.006, "Au 5d": 0.001, "As 4s": 0.001, "As 4p": 0.036}}, "structure": {"origin_choice": 2, "cell": {"a": 6.34, "b": 9.477, "c": 22.611}, "sites": [["Sr", "8a", 0.125, 0.125, 0.125], ["Au", "16g", 0.125, 0.125, 0.2989], ["As", "32h", 0.0426, 0.0067, 0.5526]], "relaxed_in": "r²SCAN+rVV10", "starting_structure": "a calculated one, made by putting other elements into a structure from the Materials Project or the Crystallography Open Database and relaxing it with the learned potential PET-OMat"}, "ground_state": {"method": "r²SCAN+rVV10", "program": "our DFT code", "energy_above_hull_meV_per_atom": 44, "magnetic_order": "none"}, "notes_on_the_results": {"notes": ["Within 1.5 eV of the Fermi level the density of states, per eV and atom and averaged over about 0.1 eV, is highest (0.69) at −1.40 eV. Within 1.5 eV of the Fermi level it is lowest (0.013) at +0.15 eV.", "The remaining notes are on the crystal's structure and ground state.", "The ground state's bands, in r²SCAN+rVV10, touch or overlap only slightly, and that functional can close a real gap."]}, "run_times": {"this_property": ["Our DFT code, r²SCAN+rVV10 single point with density of states, 2 runs (14 atoms, 7×7×7 k-mesh, 13×13×13 k-mesh for the density of states): 2.1 to 2.4 min each on 16 vCPUs (Intel Xeon).", "Of these, the runs added for the analysis of the shells (methods run: r²SCAN+rVV10) used 33 vCPU-minutes.", "Of these, the runs added for the analysis of the Fermi level (methods run: r²SCAN+rVV10) used 38 vCPU-minutes.", "A calculation may also rest on runs that weren't added for it."]}}